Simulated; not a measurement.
{"formula": "Ba5Y8Mn4O21", "space_group": "I4/m", "property": "core-level binding energy in X-ray photoemission", "of": {"line": "O 1s"}, "method": {"name": "HSE06 without the valence electrons' spin–orbit coupling, with a core electron taken out of one atom in a supercell of 76 atoms, and the valence electrons relaxed (ΔSCF)", "program": "dft", "known_error": "In our tests without moments, this calculation in HSE06 missed 25 measured lines of B to Ti by 0.45 eV on average, mostly on the low side."}, "notes": ["The spins were started in the crystal's antiferromagnetic order, but without its U.", "Counted from the valence band's top, an energy tells as much of that top as of the atom's charge, and a spectrum that is counted from the Fermi level would lie higher.", "The sites of O are numbered as the structure lists them, and a value without a site is the mean over its atoms.", "The energies are the calculation's own, with no measured line to set their scale. In the supercell, the DFT code's search for a lower state of the electrons was off. Satellites, vibrations and surfaces are left out.", "The remaining notes are on the crystal's structure and ground state.", "In our tests on oxides of divalent Mn or Ni, the gap in r²SCAN with a U was mostly too narrow, by up to 1.8 eV.", "r²SCAN+U can choose the wrong magnetic order, or give one to a crystal that really has none."], "caution": "The crystal's structure or ground state is in some doubt; see the notes after the results.", "values": {"binding_energy_from_the_valence_band_top_eV": 527.84, "binding_energy_from_the_valence_band_top_by_site_eV": {"O1": 527.84, "O2": 527.55, "O3": 527.82, "O4": 528.0}, "counted_from": "the valence band's top"}, "structure": {"cell": {"a": 13.876, "c": 5.751}, "sites": [["Ba", "2a", 0, 0, 0], ["Ba", "8h", 0.139, 0.4657, 0], ["Y", "8h", 0.1696, 0.7519, 0], ["Y", "8h", 0.3582, 0.5889, 0], ["Mn", "8h", 0.0402, 0.2492, 0], ["O", "2b", 0, 0, 0.5], ["O", "8h", 0.038, 0.6269, 0], ["O", "16i", 0.0485, 0.8222, 0.2511], ["O", "16i", 0.1489, 0.2574, 0.2507]], "relaxed_in": "r²SCAN+U (U = 1.7 eV on Mn)", "starting_structure": "a calculated one from the Materials Project"}, "ground_state": {"method": "r²SCAN+U", "program": "dft", "energy_above_hull_meV_per_atom": 0, "magnetic_order": "antiferromagnetic"}, "notes_on_the_results": {"notes": ["The same calculation in plain r²SCAN gives a mean of 529.70 eV. Part of that difference is the core's own, and alike in all of the element's crystals.", "The hole leaves the supercell charged. The DFT code adds 0.43 eV for its periodic images, with the electrons' permittivity of 4.6 to 4.7 that it gives in PBEsol+U.", "The remaining notes are on the crystal's structure and ground state.", "In rougher runs, whose k-points may differ, another magnetic order lies only 2.0 meV per Mn above the one that is given, and has a gap in r²SCAN+U that is about 0.3 eV narrower."]}, "run_times": {"this_property": ["HSE06 single point (76 atoms, 6 k-points, spin-polarised): 3.6 min on 16 vCPUs (AMD EPYC).", "PBEsol+U DFPT permittivity and Born charges with their ground state (76 atoms, 18 k-points, further k-points of its own for the field's response, spin-polarised): 13 min on 16 vCPUs (AMD EPYC).", "pydefect, image-charge correction: 3 s on 4 vCPUs (AMD EPYC).", "HSE06 ΔSCF core-level binding energy from a ground state and a core-hole run, 4 runs (76 atoms, 6 k-points, spin-polarised): 51 min to 2.0 h each on 32 vCPUs (AMD EPYC), summing to 5.9 h.", "r²SCAN+U single point (76 atoms, 6 k-points, spin-polarised): 27 s on 16 vCPUs (AMD EPYC).", "r²SCAN single point (76 atoms, 6 k-points, spin-polarised): 20 s on 16 vCPUs (AMD EPYC).", "r²SCAN ΔSCF core-level binding energy from a ground state and a core-hole run, 4 runs (76 atoms, 6 k-points, spin-polarised): 2.7 to 3.1 min each on 16 vCPUs (AMD EPYC), summing to 11 min.", "Together these used 196 vCPU-hours."]}}